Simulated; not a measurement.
{"formula": "Ba2AlH7", "space_group": "C2/c", "property": "lattice thermal conductivity", "of": {"temperature_K": 600}, "method": {"name": "the phonons' Boltzmann equation with three-phonon, four-phonon and isotope scattering, and wave-like tunnelling between branches, on forces from r²SCAN", "program": "The DFT code, phono3py 4.13 and FourPhonon 1.3, with our own scripts for the force constants", "known_error": "In our test of r²SCAN near 300 K on 7 crystals with such strongly damped phonons, it was typically a factor of 1.4 from the measured value, and mostly too low. None of those was a metal or a magnet, or held hydrogen."}, "notes": ["The conductivity is a mean over directions, for the perfect lattice as it is at 0 K, whether or not that survives to this temperature.", "The force constants were fitted to the forces in 70 randomly displaced supercells, with Born charges found by perturbation theory with r²SCAN.", "The strongest bonds set the cubic forces' share, which says little of a loosely held atom.", "The carriers' medians are weighted by the heat that each mode carries, and that of the free path needn't be the product of the other two. These medians follow whichever modes still carry the heat, so more scattering can raise them.", "Branches are counted from the lowest at each wavevector.", "The phonons' mesh has 150 wavevectors, and a listed mode's share of the heat is that of all its equivalent wavevectors together. The modes nearest Γ also stand for the longer waves that the mesh misses, so their shares, and those of the lowest frequencies, depend on the mesh.", "Tunnelling between branches is in the conductivity, and is left out of the shares of the heat and of the medians.", "Hydrogen's zero-point motion is large, and its effect on the force constants is left out. In our test, r²SCAN gave LiH 1.5 times its measured conductivity, and NaH 3 times a pressed pellet's.", "An element's sites are numbered in the order in which the structure lists them.", "Wavevectors q are in the reciprocal axes of the conventional cell.", "The remaining notes are on the crystal's structure and ground state.", "The gap in r²SCAN is typically 20 to 30% too narrow, by our tests."], "caution": "Some of these results are doubtful; see the notes after them.", "structure": {"cell": {"a": 14.207, "b": 10.218, "c": 8.542, "beta": 114.83}, "sites": [["Ba", "8f", 0.0935, 0.1646, 0.0181], ["Ba", "8f", 0.1435, 0.4247, 0.4779], ["Al", "8f", 0.1759, 0.1441, 0.7006], ["H", "8f", 0.0572, 0.3965, 0.1252], ["H", "8f", 0.082, 0.0437, 0.717], ["H", "8f", 0.1008, 0.1518, 0.478], ["H", "8f", 0.1019, 0.2791, 0.7213], ["H", "8f", 0.2347, 0.2534, 0.3261], ["H", "8f", 0.2414, 0.0049, 0.6845], ["H", "8f", 0.2512, 0.3558, 0.0787]], "relaxed_in": "r²SCAN", "starting_structure": "a measured one, of the deuterated compound, from the Crystallography Open Database"}, "values": {"conductivity_W_per_m_K": 2.0, "conductivity_by_axis_W_per_m_K": {"a": 2.3, "b": 1.7, "c": 2.0}, "isotopically_pure_conductivity_W_per_m_K": 2.0, "conductivity_in_100_nm_grains_W_per_m_K": 1.6, "conductivity_by_axis_within_one_100_nm_grain_W_per_m_K": {"a": 1.8, "b": 1.4, "c": 1.6}, "frequency_below_which_heat_is_carried_in_100_nm_grains_cm-1": {"50%": 44, "90%": 93}, "percent_of_heat_by_the_lowest_three_branches_in_100_nm_grains": 65, "lattice_thermal_diffusivity_mm2_per_s": 0.9, "isochoric_heat_capacity_MJ_per_m3_K": 2.23, "heat_carriers": {"median_free_path_nm": 26, "median_speed_km_per_s": 2.1, "median_lifetime_ps": 11, "percent_of_heat_capacity_that_carries_half_the_heat": 0.57}, "frequency_below_which_heat_is_carried_cm-1": {"50%": 40, "90%": 82}, "percent_of_heat_by_frequency_cm-1": {"0 to 40": 46, "40 to 60": 30, "60 to 80": 13, "80 to 100": 5, "100 to 120": 2, "over 120": 4}, "percent_of_heat_by_branch": {"1": 20, "2": 26, "3": 26, "4": 5, "5": 3, "6": 2, "7 to 120": 18}, "modes_that_carry_the_most_heat": [{"branch": 3, "at": "q = (1/3, 0, 0)", "equivalent_wavevectors": 2, "frequency_cm-1": 37, "speed_km_per_s": 4.0, "lifetime_ps": 18, "percent_of_heat": 3.6}, {"branch": 3, "at": "q = (0, 1/5, 0)", "equivalent_wavevectors": 2, "frequency_cm-1": 24, "speed_km_per_s": 3.6, "lifetime_ps": 26, "percent_of_heat": 3.2}, {"branch": 3, "at": "q = (0, 0, 1/5)", "equivalent_wavevectors": 2, "frequency_cm-1": 33, "speed_km_per_s": 3.8, "lifetime_ps": 17, "percent_of_heat": 3.0}, {"branch": 3, "at": "q = (1/3, 1/5, −1/5)", "equivalent_wavevectors": 4, "frequency_cm-1": 45, "speed_km_per_s": 3.6, "lifetime_ps": 11, "percent_of_heat": 3.0}, {"branch": 3, "at": "q = (1/3, 1/5, 0)", "equivalent_wavevectors": 4, "frequency_cm-1": 44, "speed_km_per_s": 3.8, "lifetime_ps": 10, "percent_of_heat": 3.0}, {"branch": 3, "at": "q = (1/3, 0, −1/5)", "equivalent_wavevectors": 2, "frequency_cm-1": 40, "speed_km_per_s": 4.0, "lifetime_ps": 14, "percent_of_heat": 3.0}, {"branch": 3, "at": "q = (0, 1/5, 1/5)", "equivalent_wavevectors": 4, "frequency_cm-1": 42, "speed_km_per_s": 3.6, "lifetime_ps": 11, "percent_of_heat": 2.9}, {"branch": 2, "at": "q = (0, 0, 1/5)", "equivalent_wavevectors": 2, "frequency_cm-1": 21, "speed_km_per_s": 2.7, "lifetime_ps": 24, "percent_of_heat": 2.2}], "heat_capacity_weighted_anharmonic_linewidth_percent_of_frequency": 6.7, "cubic_forces_at_classical_thermal_displacements_percent_of_harmonic": 30, "four_phonon_percent_of_heat_carrying_phonons_scattering": 13, "tunnelling_percent_of_conductivity": 23}, "ground_state": {"method": "r²SCAN", "program": "dft", "energy_above_hull_meV_per_atom": 0, "magnetic_order": "none"}, "notes_on_the_results": {"notes": ["The conductivity would be 13% higher without four-phonon scattering, and 1% lower in the relaxation-time approximation.", "Our own correction for the longest sound waves, which phono3py's mesh samples poorly, gives 14% of the conductivity.", "The grains' walls are taken to scatter every phonon. The conductivity in grains includes 0.46 W/(m K) of tunnelling, which was calculated again with the walls' scattering added to the modes' widths. The values by axis within one grain include tunnelling.", "Tunnelling isn't calculated again for the mean values without four-phonon scattering and with one isotope of each element, but is held at 0.45 W/(m K).", "By the fitted force constants, the lowest optical mode at Γ is 63 cm⁻¹, with 96% of its kinetic energy on Ba (57% on Ba1 and 39% on Ba2); and the lowest mode of the waves that double the cell, at q = (1/2, 1/2, 0), is 42 cm⁻¹, with 93% of its kinetic energy on Ba (68% on Ba2 and 25% on Ba1). A mode can be low because its atoms are heavy, so these shares needn't show which atom is held most loosely.", "At 600 K its phonons are strongly damped. Heat then also shifts their frequencies, which is left out, and can change the value by a third or more.", "A separate calculation of its harmonic spectrum, by frozen waves, found no imaginary mode at its own wavevectors."]}, "run_times": {"this_property": ["Drawing of randomly displaced supercells: 7 s on 4 vCPUs (AMD EPYC).", "r²SCAN single point, 74 runs: from 7 s (160 atoms, 2 k-points) to 64 s (200 atoms, 12 k-points) on 16 vCPUs, summing to 22 min.", "r²SCAN DFPT permittivity and Born charges with their ground state (40 atoms, 24 k-points, further k-points of its own for the field's response): 18 s on 16 vCPUs (AMD EPYC).", "phono3py and FourPhonon, phonon Boltzmann transport with three-phonon scattering and randomly sampled four-phonon processes, after a fit of force constants to given forces (40 atoms, 150 three-phonon q-points): 16 min on 16 vCPUs (AMD EPYC).", "Together these used 10 vCPU-hours."]}}